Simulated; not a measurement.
{"formula": "Co2Ta9S6", "space_group": "P-62m", "property": "altermagnetism and spin splitting", "method": {"name": "r²SCAN", "program": "dft", "known_error": "Its classing of a given order agreed with a second analysis for all 137 antiferromagnets in our tests, so it is as sure as the calculated order and structure."}, "notes": ["The values leave out spin–orbit coupling.", "The remaining notes are on the crystal's structure and ground state.", "A measured crystal that otherwise matches it is reported with a distortion to a lower symmetry, which the calculated one lacks.", "r²SCAN can give a metal moments that are too large, or that the real one lacks, and can choose the wrong order."], "caution": "The crystal's structure or ground state is in some doubt; see the notes after the results.", "structure": {"cell": {"a": 10.224, "c": 3.346}, "sites": [["Co", "2c", "1/3", "2/3", 0], ["Ta", "3f", 0.4556, 0, 0], ["Ta", "6k", 0.2002, 0.737, 0.5], ["S", "3f", 0.7037, 0, 0], ["S", "3g", 0.2728, 0, 0.5]], "relaxed_in": "r²SCAN", "starting_structure": "a calculated one from the Materials Project"}, "values": {"is_altermagnet": false, "largest_spin_moment_within_a_sphere_μB": 0.96}, "ground_state": {"method": "r²SCAN", "program": "dft", "energy_above_hull_meV_per_atom": 0, "magnetic_order": "antiferromagnetic"}, "notes_on_the_results": {"notes": ["In the calculated order, spins are opposed in all of the Co–Co pairs at 3.35 Å. The real crystal's pattern can be another.", "It isn't an altermagnet, since a translation takes one spin's atoms to the other's, which makes the two spins' bands the same at every k-point. None of the orders that were searched is one.", "The remaining notes are on the crystal's structure and ground state.", "In its magnetic order, a distortion shifts atoms by up to 0.01 Å, which is averaged out in the structure that is given."]}}